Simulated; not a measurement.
{"formula": "Fe2Co2Al7", "space_group": "C2/m", "property": "electric field gradients and quadrupole couplings", "method": {"name": "r²SCAN", "program": "dft", "known_error": "In our tests on 74 crystals, none a known magnet or with a U, 83 quadrupole couplings lay typically 10% from the measured ones, but small ones can be far off, and in four salts with nearly degenerate d orbitals Fe's Mössbauer splittings were mostly 1.6 to 3 times too large."}, "notes": ["The gradients are for atoms at rest. Vzz is the tensor's principal value of largest size. A coupling is the size of eQVzz/h, for the isotope's tabulated quadrupole moment Q (Stone, IAEA, INDC(NDS)-0833, 2021). A site's number counts its element's sites in the structure's order.", "The gradients are those of the magnetic state, whose order, uneven filling of the orbitals or slight distortion can give a site a gradient or an asymmetry that the structure's symmetry forbids. Where it makes a site's atoms differ, the largest is given. An NQR line leaves out the hyperfine field of that order, which would split it.", "The remaining notes are on the crystal's structure and ground state.", "r²SCAN puts the magnetic metals Cr, Fe and Co too low in energy beside many of their compounds, so one that has been made can seem unstable, most of all where that element is among its competing phases.", "r²SCAN can give a metal moments that are too large, or that the real one lacks, and can choose the wrong order."], "caution": "Some of these results are doubtful; see the notes after them.", "structure": {"cell": {"a": 6.109, "b": 7.569, "c": 6.447, "beta": 102.41}, "sites": [["Fe", "4i", 0.3866, 0, 0.6331], ["Co", "4g", 0, 0.2928, 0], ["Al", "2c", 0, 0, 0.5], ["Al", "4i", 0.1827, 0, 0.9303], ["Al", "8j", 0.2109, 0.2996, 0.6966]], "relaxed_in": "r²SCAN", "starting_structure": "a calculated one from the Alexandria database"}, "values": {"sites": {"Fe": {"Vzz_1e21_V_per_m2": -5.02, "asymmetry": 0.52}, "Co": {"Vzz_1e21_V_per_m2": 1.52, "asymmetry": 0.7, "isotope": "59Co", "quadrupole_coupling_size_MHz": 15.5, "highest_NQR_line_MHz": 3.14}, "Al1": {"Vzz_1e21_V_per_m2": -5.55, "asymmetry": 0.01, "Vzz_axis": "towards a neighbouring Fe", "isotope": "27Al", "quadrupole_coupling_size_MHz": 19.7, "highest_NQR_line_MHz": 5.91}, "Al2": {"Vzz_1e21_V_per_m2": 2.42, "asymmetry": 0.24, "Vzz_axis": "at 61° to its shortest bond (to Co)", "isotope": "27Al", "quadrupole_coupling_size_MHz": 8.58, "highest_NQR_line_MHz": 2.54}, "Al3": {"Vzz_1e21_V_per_m2": 3.06, "asymmetry": 0.89, "Vzz_axis": "at 69° to its shortest bond (to Co)", "isotope": "27Al", "quadrupole_coupling_size_MHz": 10.9, "highest_NQR_line_MHz": 2.93}}}, "ground_state": {"method": "r²SCAN", "program": "dft", "energy_above_hull_meV_per_atom": 53, "magnetic_order": "ferromagnetic"}, "notes_on_the_results": {"notes": ["By Löwdin's projections, Al1's p orbital along the axis of Vzz holds 0.89 electrons, and the two across it 0.64 each on average; Al2's p orbital along the axis of Vzz holds 0.69 electrons, and the two across it 0.83 each on average; Al3's p orbital along the axis of Vzz holds 0.64 electrons, and the two across it 0.84 each on average. These counts move charge from anions to cations, so they compare only between sites with like neighbours, and to about 0.03 electron. In our tests such counts followed large changes of a gradient, but not always those of about 10%.", "At Fe and Co, a coarser mesh of k-points may change the gradient by up to a quarter, or by 0.04 × 10²¹ V/m² where it is small.", "Where the asymmetry is near 1, Vzz's sign and axis say little."]}, "run_times": {"this_property": ["r²SCAN single point with electric field gradients, 2 runs (11 atoms, spin-polarised): 38 s (640 k-points) and 71 s (1,352 k-points) on 16 vCPUs (AMD EPYC).", "r²SCAN single point (11 atoms, 768 k-points, spin-polarised): 61 s on 16 vCPUs (AMD EPYC).", "Together these used 45 vCPU-minutes."]}}